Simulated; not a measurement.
{"material": "amorphous SiO₂/largely crystalline HfO₂ with an oxide layer of 75% Tc and 25% B", "family": "dipole layers between amorphous silica and largely crystalline hafnia", "design": {"dopant": "B", "codopant": "Tc", "share": 75}, "added_cations_1e14_per_cm2": {"B": 1.81, "Tc": 5.44}, "method": "Learned potentials made this structure. NEP89 quenched the two films, and PET-MAD relaxed them, and then, with every mass set to 25 u, melted the middle of the stack at 5000 K, held it at 3200 K for 4.5 ps, cooled it to 1400 K in 9 ps and then to 100 K, and relaxed it. r²SCAN at 500 eV (PAW, Γ point, dipole correction) then relaxed it for up to 12 steps, towards 0.12 eV/Å. Atoms tagged 0 stayed where the potentials put them, and those tagged 2 moved as one body. The undoped stacks' and crystalline oxides' values were calculated beforehand in the DFT code, with the same PAW files. A threshold shift is the vacuum step of a blank, which is the same stack with a layer of HfO₂, less this stack's. In trials with Tc alone, no chain of bonds joined the silica to the hafnia in 8 of 11 cells. The shift of such a cell is that of two separate faces with the oxide between them, and not of a bonded gate stack.", "check_against_measurements": "This method missed its check: for six elements, differences between mean shifts were 0.32 V off, where 0.25 was allowed and predicting no change gives 0.44. That supports a large change's direction, and not its size. The other quantities are unchecked. No measured shift was compared for B. No measured shift was compared for Tc.", "limits": "There is no silicon channel, gate metal or fixed charge, and the layer was put at the interface by hand. The potentials have no explicit long-range electrostatics. PET-MAD's energies favour large dipoles more than r²SCAN's do, so it probably exaggerates differences between layers. The slab's free faces can set its gap. The melt's height is fixed by an assumed volume for each oxide, which the added thickness mostly repeats.", "note": "This is one small glass. Its step scatters from glass to glass by 0.6 to 1.2 V, depending on the layer, so only the mean of many is a prediction. A state's shares are as the DFT code divides it among the atoms, and another division would give other shares.", "zero_of_the_shifts": "The blank only adds HfO₂ to HfO₂, which should shift nothing, yet its vacuum step lies 0.26 ± 0.05 V from that of the stack with no layer, for an unknown cause. So the zero of these shifts is unsure by about that much, and those from the blank were mostly more negative than the measured ones.", "left_out_of_the_mean_because": "the gap was under 0.2 eV", "r2SCAN": {"vacuum_step_hafnia_less_silica_eV": 0.826, "slab_gap_eV": 0.021, "highest_filled_state_shares": {"O": 0.96, "Si": 0.0, "Hf": 0.04, "B": 0.0, "Tc": 0.0}, "lowest_empty_state_shares": {"O": 0.44, "Si": 0.02, "Hf": 0.0, "B": 0.0, "Tc": 0.54}, "threshold_shift_V": -2.221, "largest_force_left_eV_per_angstrom": 0.566, "dopants": {"B": {"effective_coordination_number": 2.89, "oxygen_bond_angstrom": 1.37, "share_of_its_oxygens_on_Si": 0.0, "share_of_its_oxygens_on_Hf": 1.0}, "Tc": {"effective_coordination_number": 3.98, "oxygen_bond_angstrom": 1.734, "share_of_its_oxygens_on_Si": 0.12, "share_of_its_oxygens_on_Hf": 0.42}}, "Si_O_Si_bridges": 46, "oxygens_on_one_Si": 4, "O_O_bonds": 0}, "structure_from_the_learned_potentials": {"cell_angstrom": [10.5, 10.5, 31.0], "elements": "O O Si O Si O O O O O Si Si O O O O O O O Si O O Si O O O O O Si O O O O Si O Si O Si O O Si O O O Si O O O Si O Si Si Si Si Si O O O O O O O O O Si Si Si Si O Si O Si O O O Hf O O O O O O O Hf Hf O O O O O Hf Hf O O O O O O Hf Hf O O Hf O Hf O O Hf Hf O Hf Hf O O Hf O Hf O O Hf O O O O O O Hf O Hf O O Hf O O O Hf O Hf Hf O O Hf Hf O O O B O O O O O Tc O O Tc Tc O O Tc O O O O O O Tc B O O O Tc O O O O", "tags": "11101100100001111100010011001010101110101001101101000000001100000111111121221212111222211121221111211111122112211222122221212222112211121122211211111111111111111111111111111111", "positions_angstrom": [[1.62, 3.22, 11.885], [10.268, 4.755, 9.344], [2.381, 0.321, 9.18], [2.556, 7.418, 8.474], [2.192, 3.252, 13.44], [9.253, 9.679, 11.525], [2.048, 0.667, 7.647], [3.734, 3.728, 5.713], [1.38, 9.615, 9.617], [0.396, 8.59, 7.429], [4.088, 7.032, 8.123], [5.14, 9.681, 6.594], [4.251, 5.845, 7.036], [4.286, 7.39, 17.375], [3.84, 10.193, 9.511], [7.846, 4.106, 12.036], [0.235, 7.33, 9.697], [0.651, 5.76, 11.703], [7.866, 5.01, 7.324], [4.957, 4.532, 6.398], [5.914, 10.472, 7.796], [8.301, 10.464, 8.912], [1.022, 4.642, 8.287], [4.654, 8.32, 7.334], [3.693, 8.17, 14.98], [6.287, 9.311, 10.048], [7.579, 8.41, 7.625], [7.849, 2.363, 8.063], [2.006, 6.02, 12.565], [9.134, 9.117, 5.552], [2.387, 4.856, 13.612], [1.551, 3.405, 7.375], [7.037, 4.44, 9.641], [1.189, 8.236, 8.777], [4.773, 0.488, 11.755], [10.194, 6.002, 10.418], [4.498, 8.397, 11.507], [7.139, 3.821, 8.143], [3.314, 6.194, 11.64], [9.204, 5.132, 5.181], [2.515, 3.156, 10.509], [6.347, 9.361, 5.519], [3.873, 10.435, 5.921], [2.232, 4.407, 9.479], [4.854, 9.762, 10.71], [7.524, 7.031, 5.438], [6.071, 6.085, 11.579], [2.115, 1.71, 9.91], [2.306, 0.413, 6.063], [4.094, 2.994, 10.956], [7.704, 5.474, 5.776], [7.001, 9.549, 8.619], [0.225, 5.644, 5.569], [2.143, 3.384, 5.833], [7.676, 8.526, 5.999], [5.615, 3.677, 7.614], [6.231, 4.824, 5.369], [2.024, 1.841, 5.33], [4.833, 6.688, 9.487], [9.769, 1.664, 10.096], [0.423, 7.21, 5.113], [0.58, 5.734, 7.162], [1.295, 9.807, 5.397], [1.266, 4.502, 5.004], [0.193, 8.676, 5.838], [4.701, 6.834, 11.102], [7.354, 5.259, 10.997], [8.287, 1.494, 9.365], [8.644, 6.228, 10.822], [4.601, 2.04, 12.211], [6.055, 2.433, 12.8], [7.462, 2.546, 12.056], [9.21, 6.788, 24.161], [0.494, 10.488, 22.303], [7.46, 9.541, 25.935], [5.713, 8.252, 25.555], [9.706, 0.122, 19.962], [2.215, 4.268, 23.971], [0.173, 1.103, 18.077], [3.964, 1.858, 25.994], [7.286, 9.163, 20.387], [2.687, 10.015, 16.976], [8.357, 0.516, 17.576], [9.217, 3.01, 25.559], [0.462, 0.424, 24.461], [5.718, 4.26, 23.974], [0.466, 1.858, 25.988], [7.464, 5.859, 22.319], [2.344, 7.761, 21.233], [0.083, 5.846, 19.847], [9.211, 8.253, 25.554], [7.004, 10.071, 18.623], [3.958, 9.542, 25.929], [7.462, 7.101, 25.982], [10.076, 5.676, 14.82], [5.612, 6.803, 19.373], [4.024, 5.514, 22.293], [7.428, 0.165, 22.412], [7.462, 5.669, 24.455], [9.126, 9.832, 21.725], [5.136, 4.236, 20.076], [3.916, 9.594, 20.035], [5.755, 5.967, 21.314], [3.043, 5.721, 19.674], [2.264, 9.697, 21.714], [3.959, 7.103, 25.981], [3.962, 4.298, 25.927], [9.288, 6.126, 21.387], [0.582, 6.351, 18.048], [0.458, 9.544, 25.926], [3.961, 5.671, 24.455], [3.161, 3.75, 19.072], [9.56, 7.987, 21.439], [7.466, 1.856, 25.996], [3.963, 0.424, 24.467], [0.464, 4.299, 25.922], [3.545, 7.654, 19.475], [5.716, 9.511, 23.976], [2.213, 6.791, 24.157], [5.717, 3.006, 25.562], [2.215, 1.538, 24.173], [6.662, 5.456, 17.216], [5.712, 6.785, 24.165], [0.397, 5.568, 22.389], [2.21, 9.514, 23.971], [9.214, 4.263, 23.972], [2.215, 3.01, 25.557], [5.715, 1.535, 24.18], [3.537, 0.498, 18.58], [9.399, 8.098, 13.846], [9.213, 1.539, 24.175], [7.464, 0.422, 24.468], [2.106, 3.628, 20.7], [4.318, 2.118, 19.564], [1.835, 7.768, 18.485], [2.211, 8.255, 25.55], [3.544, 2.356, 13.385], [5.722, 9.722, 21.746], [0.461, 5.673, 24.449], [7.467, 4.297, 25.93], [9.206, 9.514, 23.975], [2.182, 5.408, 21.537], [0.997, 2.758, 16.687], [0.463, 7.103, 25.977], [6.246, 0.877, 20.213], [4.777, 5.866, 14.935], [9.415, 1.299, 17.395], [1.722, 9.997, 14.39], [1.199, 4.411, 17.729], [8.737, 1.732, 12.732], [7.029, 8.22, 17.73], [5.183, 7.838, 21.614], [6.2, 2.692, 20.071], [7.21, 2.949, 18.759], [0.939, 0.639, 12.3], [7.267, 6.549, 18.31], [9.895, 0.703, 11.7], [4.349, 0.319, 14.792], [3.986, 4.658, 17.243], [3.144, 9.759, 15.279], [5.284, 0.018, 17.826], [7.263, 1.841, 10.584], [1.571, 7.309, 13.503], [9.017, 6.593, 17.841], [1.628, 0.213, 19.784], [7.034, 3.088, 21.476], [3.823, 6.112, 16.291], [0.346, 0.452, 19.34], [2.105, 6.189, 16.045], [1.374, 2.78, 14.738], [0.208, 7.909, 16.232], [0.106, 7.26, 14.643], [3.948, 0.138, 22.325], [7.739, 5.745, 19.88], [9.558, 2.321, 16.527], [2.61, 2.178, 17.734]]}, "structure_after_r2SCAN": {"cell_angstrom": [10.5, 10.5, 31.0], "elements": "O O Si O Si O O O O O Si Si O O O O O O O Si O O Si O O O O O Si O O O O Si O Si O Si O O Si O O O Si O O O Si O Si Si Si Si Si O O O O O O O O O Si Si Si Si O Si O Si O O O Hf O O O O O O O Hf Hf O O O O O Hf Hf O O O O O O Hf Hf O O Hf O Hf O O Hf Hf O Hf Hf O O Hf O Hf O O Hf O O O O O O Hf O Hf O O Hf O O O Hf O Hf Hf O O Hf Hf O O O B O O O O O Tc O O Tc Tc O O Tc O O O O O O Tc B O O O Tc O O O O", "tags": "11101100100001111100010011001010101110101001101101000000001100000111111121221212111222211121221111211111122112211222122221212222112211121122211211111111111111111111111111111111", "positions_angstrom": [[1.654, 3.19, 11.894], [10.273, 4.742, 9.341], [2.382, 0.316, 9.184], [2.556, 7.418, 8.474], [2.226, 3.212, 13.452], [9.214, 9.655, 11.419], [2.048, 0.667, 7.647], [3.734, 3.728, 5.713], [1.371, 9.617, 9.609], [0.396, 8.59, 7.429], [4.088, 7.032, 8.123], [5.14, 9.681, 6.594], [4.251, 5.845, 7.036], [5.046, 6.977, 17.248], [3.833, 10.166, 9.5], [7.898, 4.081, 12.011], [0.246, 7.312, 9.682], [0.696, 5.758, 11.693], [7.866, 5.01, 7.324], [4.957, 4.532, 6.398], [5.914, 10.472, 7.796], [8.296, 10.471, 8.892], [1.022, 4.642, 8.287], [4.654, 8.32, 7.334], [4.355, 8.027, 14.787], [6.281, 9.296, 10.035], [7.579, 8.41, 7.625], [7.849, 2.363, 8.063], [2.06, 5.991, 12.55], [9.134, 9.117, 5.552], [2.352, 4.831, 13.628], [1.551, 3.405, 7.375], [7.054, 4.441, 9.636], [1.189, 8.236, 8.777], [4.786, 0.48, 11.727], [10.222, 5.99, 10.424], [4.49, 8.364, 11.482], [7.139, 3.821, 8.143], [3.378, 6.089, 11.616], [9.204, 5.132, 5.181], [2.534, 3.146, 10.513], [6.347, 9.361, 5.519], [3.873, 10.435, 5.921], [2.232, 4.395, 9.475], [4.848, 9.741, 10.705], [7.524, 7.031, 5.438], [6.111, 6.082, 11.561], [2.123, 1.704, 9.909], [2.306, 0.413, 6.063], [4.114, 2.981, 10.942], [7.704, 5.474, 5.776], [7.001, 9.549, 8.619], [0.225, 5.644, 5.569], [2.143, 3.384, 5.833], [7.676, 8.526, 5.999], [5.615, 3.677, 7.614], [6.231, 4.824, 5.369], [2.024, 1.841, 5.33], [4.852, 6.679, 9.47], [9.776, 1.652, 10.107], [0.423, 7.21, 5.113], [0.58, 5.734, 7.162], [1.295, 9.807, 5.397], [1.266, 4.502, 5.004], [0.193, 8.676, 5.838], [4.729, 6.801, 11.092], [7.39, 5.246, 10.999], [8.304, 1.495, 9.365], [8.676, 6.218, 10.828], [4.63, 2.031, 12.199], [6.076, 2.441, 12.775], [7.489, 2.529, 12.054], [9.657, 6.268, 24.03], [0.935, 10.041, 22.167], [7.907, 9.021, 25.804], [6.16, 7.732, 25.424], [10.159, -0.389, 19.794], [2.661, 3.748, 23.84], [0.562, 0.8, 17.999], [4.411, 1.338, 25.863], [7.716, 8.753, 20.235], [3.201, 9.945, 16.573], [8.734, 0.26, 17.467], [9.663, 2.49, 25.428], [0.908, -0.096, 24.33], [6.165, 3.74, 23.844], [0.913, 1.338, 25.857], [7.916, 5.382, 22.131], [2.888, 7.396, 21.088], [0.903, 5.727, 19.888], [9.658, 7.733, 25.423], [7.48, 9.635, 18.474], [4.404, 9.022, 25.798], [7.908, 6.581, 25.851], [9.972, 6.339, 14.66], [6.484, 6.275, 19.255], [4.424, 5.13, 22.155], [7.868, -0.29, 22.281], [7.909, 5.149, 24.324], [9.58, 9.393, 21.595], [5.595, 3.851, 19.974], [4.372, 9.308, 19.974], [6.161, 5.487, 21.245], [3.612, 5.485, 19.383], [2.73, 9.306, 21.546], [4.406, 6.583, 25.85], [4.409, 3.778, 25.796], [9.789, 5.663, 21.302], [1.414, 6.203, 18.078], [0.904, 9.024, 25.795], [4.407, 5.152, 24.324], [3.672, 3.432, 18.916], [9.926, 7.528, 21.359], [7.913, 1.336, 25.865], [4.409, -0.096, 24.336], [0.91, 3.779, 25.792], [4.35, 7.355, 19.346], [6.163, 8.991, 23.846], [2.66, 6.271, 24.026], [6.163, 2.487, 25.431], [2.662, 1.019, 24.042], [7.606, 5.1, 16.992], [6.158, 6.265, 24.034], [0.874, 5.046, 22.275], [2.656, 8.994, 23.84], [9.661, 3.744, 23.841], [2.662, 2.49, 25.426], [6.162, 1.015, 24.049], [3.915, 0.111, 18.416], [9.923, 9.014, 13.994], [9.66, 1.019, 24.044], [7.91, -0.098, 24.337], [2.605, 3.403, 20.494], [4.8, 1.72, 19.321], [2.638, 7.723, 18.367], [2.658, 7.735, 25.42], [3.597, 2.338, 13.392], [6.159, 9.311, 21.595], [0.908, 5.154, 24.318], [7.913, 3.777, 25.799], [9.653, 8.994, 23.844], [2.586, 5.24, 21.278], [1.348, 2.54, 16.739], [0.909, 6.583, 25.846], [6.715, 0.458, 20.092], [5.181, 5.546, 14.698], [9.765, 1.096, 17.407], [2.637, 9.968, 13.864], [1.777, 4.177, 17.705], [8.721, 1.681, 12.747], [7.748, 7.804, 17.591], [5.584, 7.406, 21.288], [6.631, 2.265, 19.95], [7.64, 2.557, 18.652], [0.912, 0.614, 12.346], [8.123, 6.144, 18.176], [9.881, 0.651, 11.716], [5.205, 0.165, 14.634], [4.626, 4.23, 17.037], [3.893, 9.655, 14.963], [5.675, -0.611, 17.783], [7.279, 1.826, 10.579], [1.777, 7.38, 13.386], [9.902, 6.417, 17.712], [2.067, -0.169, 19.617], [7.434, 2.667, 21.374], [4.445, 5.736, 16.195], [0.775, 0.048, 19.188], [2.731, 5.998, 16.137], [1.467, 2.682, 14.753], [0.95, 8.118, 16.118], [0.391, 7.746, 14.561], [4.41, -0.291, 22.236], [8.715, 5.169, 19.567], [9.87, 2.26, 16.735], [3.001, 1.859, 17.647]]}, "run_times": ["melt and quench of 2 cells with the learned potential PET-MAD, 64 runs (176 atoms): 3,810 to 7,221 s each on 4 vCPUs (AMD EPYC).", "r²SCAN relaxation, 127 runs (176 atoms): 197 to 989 s each on 16 vCPUs (AMD EPYC, Intel Xeon).", "HSE06 single point, 3 runs (176 atoms): 1,290 to 1,454 s each on 16 vCPUs (AMD EPYC, Intel Xeon)."]}